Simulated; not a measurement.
{"material": "amorphous In₆₂Zn₂₉Ge₉ oxide", "family": "amorphous oxide semiconductors", "design": {"base": "In", "second": "Ge", "second_percent": 9, "third": "Zn", "third_percent": 29, "fourth": null, "fourth_percent": 0}, "nominal_atomic_percent": {"Ge": 3.75, "In": 25.83, "O": 58.33, "Zn": 12.08}, "method": "One cell of this glass, which learned potentials quenched from the melt and DFT then relaxed. One cell's values scatter about the glass's. Springs kept the hot anions from pairing. So fast a quench leaves more disorder than a real glass has, and the composition may really crystallise or unmix. VASP then calculated the cells in r²SCAN+rVV10 at one k-point, without spin. A cell counts as relaxed if no force is over 0.15 eV/Å. A learned potential proposes how the ions follow a strain or a field, and directions in which it slides are pinned. That can leave one cell's modulus a fifth too high. The moduli are Voigt's averages, an upper bound. Neighbours are counted within 1.32 times the cation's usual distance to its three nearest anions, and their means are over the cations. The mean bond length averages each kind of bond's median. The formation energy is from the elements' crystals and molecules, whose runs had their own cutoff and k-meshes, with no correction. The electrons' responses are plain r²SCAN's. The spectrum is of independent electrons on a finer mesh, with the empty bands raised by HSE06's shift. Tauc's line is fitted where α is 30,000 to 200,000 per cm, and no gap is given where it ends well below the cells' lowest transitions. The index is at 633 nm, from ε∞ in a finite field, with that spectrum's dispersion.", "check_against_measurements": {"summary": "Against measurements on dense films and bulk glasses of oxides and oxynitrides, this method's mean error, and its root-mean-square error in a change, were: density 1% low and 5% (45 cases); Young's modulus 18% low and 21% (29 cases); index 1% high and 3% (34 cases); dielectric constant κ 3% low and 37% (76 cases); Tauc gap 13% low and 23% (31 cases, and 1 with no value). Over amorphous materials of all sorts, they were 1% high and 2% for 50 bond lengths, and 1% high and 13% for 53 coordination numbers. No formation energy or thermal conductivity was compared.", "properties": {"density": {"bar": "met", "least_change_taken_as_resolved": "12%"}, "Young's modulus": {"bar": "missed, with an error in a change of 21% (23% among films), against a bar of 11% and 64% for predicting no change", "least_change_taken_as_resolved": "26%"}, "refractive index": {"bar": "missed, with an error in a change of 4.1% among films, against a bar of 3.5% and 19% for predicting no change", "least_change_taken_as_resolved": "7%"}, "dielectric constant κ": {"bar": "missed, with an error in a change of 37% (45% among films), against a bar of 15% and 90% for predicting no change", "least_change_taken_as_resolved": "57%"}, "mean bond length": {"bar": "missed, with an error in a change of 2.7% among films, against a bar of 2% and 22% for predicting no change", "least_change_taken_as_resolved": "4%"}, "mean coordination number": {"bar": "missed, with an error in a change of 13% (15% among films), against a bar of 10% and 69% for predicting no change", "least_change_taken_as_resolved": "17%"}}}, "atoms_in_the_cell": {"Ge": 4, "In": 26, "O": 59, "Zn": 12}, "density_g_per_cm3": 6.465, "youngs_modulus_gpa": 107.753, "mean_coordination": 5.262, "mean_bond_length_angstrom": 2.108, "formation_energy_ev_per_atom": -1.733, "bulk_modulus_gpa": 112.81, "shear_modulus_gpa": 40.182, "failures": [], "structure_from_the_learned_potential": {"cubic_cell_side_angstrom": 10.894, "positions_angstrom": {"Ge": [[9.407, 6.521, 10.435], [9.451, 0.378, 5.557], [10.367, 4.99, 7.784], [4.446, 6.992, 4.32]], "In": [[2.274, 2.619, 2.041], [4.821, 9.607, 9.533], [4.526, 0.902, 6.878], [5.598, 4.053, 3.061], [9.444, 7.951, 6.359], [0.836, 10.596, 2.52], [7.678, 6.507, 4.131], [4.928, 2.185, 9.729], [9.707, 9.408, 10.259], [1.18, 10.121, 7.074], [1.707, 2.087, 5.307], [3.536, 10.203, 4.191], [7.077, 7.271, 8.234], [10.171, 1.501, 8.395], [7.644, 2.936, 6.486], [2.028, 0.616, 10.196], [8.902, 4.6, 1.868], [7.54, 4.316, 9.232], [1.176, 5.75, 0.191], [7.594, 1.341, 0.613], [8.77, 9.421, 3.12], [2.198, 3.768, 8.187], [4.376, 5.978, 9.309], [3.3, 8.283, 1.385], [6.805, 1.12, 3.947], [4.968, 4.205, 6.405]], "O": [[10.325, 9.728, 6.058], [3.45, 1.804, 0.48], [9.639, 7.727, 4.08], [2.323, 1.084, 3.501], [0.106, 1.19, 6.377], [5.043, 7.799, 8.399], [8.546, 0.947, 7.141], [10.171, 0.281, 3.795], [6.042, 2.13, 2.255], [7.16, 8.043, 2.792], [1.7, 8.189, 7.55], [3.274, 2.764, 6.518], [2.763, 9.515, 10.55], [0.415, 10.515, 9.019], [9.075, 4.716, 10.63], [7.4, 7.601, 6.049], [3.546, 5.441, 7.382], [2.056, 9.091, 3.119], [3.542, 3.96, 3.016], [5.814, 0.311, 10.644], [7.942, 10.322, 4.958], [8.796, 0.439, 9.929], [8.981, 4.835, 3.977], [9.06, 6.152, 8.602], [10.33, 6.078, 6.345], [8.576, 8.857, 8.274], [4.357, 6.856, 2.581], [10.056, 6.278, 1.293], [5.903, 10.253, 7.665], [6.846, 4.847, 7.271], [9.215, 3.516, 7.972], [5.296, 8.321, 0.368], [0.848, 1.102, 1.023], [0.877, 2.358, 9.407], [9.222, 2.523, 1.545], [1.666, 6.814, 1.94], [3.773, 3.929, 9.545], [8.647, 1.991, 4.833], [2.84, 6.383, 4.797], [6.753, 2.9, 10.438], [10.267, 9.331, 1.547], [4.65, 8.524, 5.096], [5.811, 2.416, 7.64], [5.287, 0.231, 5.025], [7.485, 10.809, 2.178], [0.736, 5.178, 9.029], [5.62, 5.711, 4.712], [10.877, 7.591, 10.11], [2.853, 6.799, 10.429], [6.116, 3.084, 4.929], [6.942, 5.344, 2.114], [8.2, 7.768, 10.749], [0.634, 3.943, 6.73], [3.656, 0.625, 8.809], [0.992, 3.969, 1.138], [6.385, 5.932, 9.9], [4.435, 10.072, 2.311], [0.62, 3.259, 3.913], [2.701, 0.063, 6.015]], "Zn": [[2.536, 6.868, 6.594], [9.952, 2.232, 3.339], [10.769, 2.683, 0.255], [10.678, 4.687, 4.95], [6.584, 6.876, 0.848], [6.306, 9.373, 5.874], [1.804, 8.166, 9.445], [7.642, 10.604, 8.358], [2.612, 5.585, 2.98], [0.007, 7.566, 2.564], [4.758, 0.824, 1.447], [6.15, 9.363, 1.776]]}}, "structure_relaxed_by_dft": {"cubic_cell_side_angstrom": 10.873, "positions_angstrom": {"Ge": [[9.39, 6.502, 10.42], [9.433, 0.377, 5.543], [10.362, 4.982, 7.759], [4.431, 6.97, 4.31]], "In": [[2.25, 2.611, 2.044], [4.803, 9.589, 9.513], [4.525, 0.912, 6.866], [5.583, 4.042, 3.049], [9.441, 7.934, 6.372], [0.839, 10.564, 2.499], [7.661, 6.498, 4.138], [4.916, 2.185, 9.72], [9.686, 9.394, 10.237], [1.182, 10.113, 7.067], [1.705, 2.102, 5.302], [3.521, 10.183, 4.188], [7.06, 7.266, 8.219], [10.146, 1.5, 8.375], [7.641, 2.937, 6.456], [2.015, 0.621, 10.183], [8.87, 4.59, 1.869], [7.526, 4.298, 9.199], [1.178, 5.745, 0.186], [7.58, 1.342, 0.613], [8.759, 9.397, 3.113], [2.211, 3.76, 8.179], [4.372, 5.974, 9.293], [3.292, 8.259, 1.381], [6.789, 1.113, 3.935], [4.964, 4.212, 6.388]], "O": [[10.31, 9.709, 6.051], [3.441, 1.802, 0.486], [9.627, 7.707, 4.083], [2.313, 1.072, 3.502], [0.112, 1.193, 6.369], [5.023, 7.789, 8.376], [8.522, 0.948, 7.119], [10.162, 0.27, 3.786], [6.037, 2.129, 2.239], [7.145, 8.023, 2.793], [1.658, 8.167, 7.53], [3.285, 2.766, 6.503], [2.751, 9.506, 10.538], [0.409, 10.493, 9.009], [9.069, 4.68, 10.601], [7.392, 7.588, 6.046], [3.537, 5.43, 7.374], [2.05, 9.057, 3.121], [3.532, 3.931, 3.014], [5.807, 0.308, 10.614], [7.923, 10.293, 4.943], [8.783, 0.463, 9.909], [8.937, 4.81, 3.983], [9.058, 6.146, 8.576], [10.342, 6.072, 6.319], [8.562, 8.855, 8.269], [4.347, 6.825, 2.568], [10.02, 6.261, 1.306], [5.882, 10.232, 7.653], [6.844, 4.854, 7.241], [9.211, 3.509, 7.945], [5.281, 8.306, 0.358], [0.835, 1.114, 1.023], [0.877, 2.358, 9.383], [9.193, 2.519, 1.542], [1.661, 6.796, 1.937], [3.773, 3.934, 9.553], [8.638, 1.989, 4.81], [2.828, 6.347, 4.79], [6.74, 2.902, 10.427], [10.247, 9.31, 1.533], [4.641, 8.505, 5.082], [5.816, 2.423, 7.642], [5.272, 0.233, 5.014], [7.481, 10.785, 2.166], [0.757, 5.169, 9.007], [5.607, 5.69, 4.708], [10.861, 7.575, 10.101], [2.859, 6.795, 10.418], [6.1, 3.067, 4.914], [6.919, 5.332, 2.102], [8.178, 7.755, 10.73], [0.658, 3.924, 6.704], [3.634, 0.631, 8.789], [0.989, 3.967, 1.128], [6.383, 5.92, 9.87], [4.427, 10.042, 2.31], [0.631, 3.259, 3.885], [2.703, 0.066, 6.01]], "Zn": [[2.491, 6.835, 6.583], [9.949, 2.215, 3.32], [10.723, 2.702, 0.233], [10.649, 4.673, 4.93], [6.566, 6.866, 0.851], [6.298, 9.357, 5.861], [1.796, 8.156, 9.424], [7.612, 10.605, 8.353], [2.583, 5.55, 2.978], [0.016, 7.538, 2.582], [4.746, 0.815, 1.449], [6.146, 9.346, 1.767]]}}, "run_times": ["melt and quench on the learned potential PET-MAD-S 1.6 (with VASP's single points, to correct its pressure), 6 runs (98 to 103 atoms): 2,750 to 6,869 s each on 16 vCPUs (AMD EPYC).", "r²SCAN+rVV10 relaxation in VASP, 6 runs (98 to 103 atoms): 857 to 4,164 s each on 16 vCPUs (AMD EPYC).", "r²SCAN response to a field in VASP, 4 runs (98 to 101 atoms): 2,970 to 5,113 s each on 16 vCPUs (AMD EPYC, Intel Xeon).", "r²SCAN+rVV10 force constants in VASP, 4 runs (98 to 101 atoms): 2,021 to 5,714 s each on 16 vCPUs (AMD EPYC).", "r²SCAN+rVV10 elastic constants in VASP, 6 runs (98 to 103 atoms): 3,041 to 4,498 s each on 16 vCPUs (AMD EPYC).", "HSE06 levels in VASP, 4 runs (98 to 101 atoms): 250 to 886 s each on 16 vCPUs (AMD EPYC).", "r²SCAN optical spectrum in VASP, 4 runs (98 to 101 atoms): 1,403 to 3,881 s each on 16 vCPUs (AMD EPYC, Intel Xeon).", "r²SCAN response to a field in VASP (again, by damped steps, as the Born charges had missed their sum rule) (101 atoms): 5,028 s on 16 vCPUs (AMD EPYC)."]}